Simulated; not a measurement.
{"series": "Reduction of W(V) with n × fluoride, at a net charge of 0, to W(IV), with a proton for each electron", "what_changes": "the number of ligands, n", "about": "These values are gathered from the members' own records, and the series may have further members that aren't given here. A pair of members is compared in the methods that have both. The methods disagree on it if two put it in opposite orders, each by more than any stated margin, and it's otherwise too close to tell if one is within that margin. Signs are counted likewise. A percentage is null where the mean size is within the margin. Agreement between methods doesn't show that they're right.", "quantities": [{"quantity": "standard potential against the hydrogen electrode, in V, with 12 outer waters", "methods_and_checks": ["Single points in def2-TZVPD and SMD water, with any CCSD(T) in a local approximation (DLPNO) and near its basis limit, on B3LYP-D4's structures and vibrations of the lowest forms that a learned potential proposed, at 25 °C. Any CCSD(T) has ωB97M-V's outer waters. All methods share their arrangements, which scatter by about 6 kJ/mol a solute, so small differences between members may be chance. Against 76 potentials that were measured, or follow from measured constants, ωB97M-V's values with 12 outer waters were 0.20 V off on average (34% of their mean size), with a mean error of +0.12. The other methods' average misses were: PBE0-D3(BJ) 0.19, r²SCAN-D4 0.31, CCSD(T) 0.08 (on 12). Between like-charged cases that differ only in the ion or the ligand, the 104 changes were off by 35% of their measured mean size, and 96% of the 83 of 0.2 V or more had the right sign. Within one oxidation state, the 46 changes were off by 14% of their measured mean size, and 100% of the 35 of 0.2 V or more had the right sign. The check of ωB97M-V, whose marks were 0.3 V, 50% and 85%, was passed."], "members": [{"member": "n = 1", "note": "[WOF(OH)₂(H₂O)₂] + H⁺ + e⁻ ⇌ [WF(OH)₃(H₂O)₂].", "ωB97M-V": -0.93, "PBE0-D3(BJ)": -0.96, "r²SCAN-D4": -1.2}, {"member": "n = 2", "note": "[WOF₂(OH)(H₂O)₂] + H⁺ + e⁻ ⇌ [WF₂(OH)₂(H₂O)₂].", "ωB97M-V": -0.77, "PBE0-D3(BJ)": -0.77, "r²SCAN-D4": -1.02}, {"member": "n = 3", "note": "[WOF₃(H₂O)₂] + H⁺ + e⁻ ⇌ [WF₃(OH)(H₂O)₂].", "ωB97M-V": -0.78, "PBE0-D3(BJ)": -0.78, "r²SCAN-D4": -1.01}], "agreement": {"margin": 0.05, "all methods": {"on_each_member's_sign": {"agree": 3, "disagree": 0}, "on_each_pair's_order": {"agree": 2, "disagree": 0, "too_close_to_tell": 1}}, "PBE0-D3(BJ) against ωB97M-V": {"on_each_member's_sign": {"agree": 3, "disagree": 0}, "on_each_pair's_order": {"agree": 2, "disagree": 0, "too_close_to_tell": 1}, "mean_difference": -0.01, "mean_absolute_difference_as_percent_of_the_mean_size": 1.2, "mean_absolute_difference_in_changes_between_members_as_percent_of_their_mean_size": 18.7}, "r²SCAN-D4 against ωB97M-V": {"on_each_member's_sign": {"agree": 3, "disagree": 0}, "on_each_pair's_order": {"agree": 2, "disagree": 0, "too_close_to_tell": 1}, "mean_difference": -0.25, "mean_absolute_difference_as_percent_of_the_mean_size": 30.2, "mean_absolute_difference_in_changes_between_members_as_percent_of_their_mean_size": 25.0}}}, {"quantity": "standard potential against the hydrogen electrode, in V, with no outer waters", "methods_and_checks": ["Single points in def2-TZVPD and SMD water, with any CCSD(T) in a local approximation (DLPNO) and near its basis limit, on B3LYP-D4's structures and vibrations of the lowest forms that a learned potential proposed, at 25 °C. Each species' form was chosen by ωB97M-V, allowing for outer waters, and so needn't be its lowest without them, or in another method. Against 76 potentials that were measured, or follow from measured constants, ωB97M-V's values with no outer waters were 0.47 V off on average (83% of their mean size), with a mean error of +0.43. The other methods' average misses were: PBE0-D3(BJ) 0.36, r²SCAN-D4 0.27, LC-ωPBE-D3(BJ) 0.44, CCSD(T) 0.29 (on 12). Between like-charged cases that differ only in the ion or the ligand, the 104 changes were off by 29% of their measured mean size, and 99% of the 83 of 0.2 V or more had the right sign. Within one oxidation state, the 46 changes were off by 18% of their measured mean size, and 100% of the 35 of 0.2 V or more had the right sign. The check of ωB97M-V, whose marks were 0.3 V, 50% and 85%, was missed."], "members": [{"member": "n = 1", "note": "[WOF(OH)₂(H₂O)₂] + H⁺ + e⁻ ⇌ [WF(OH)₃(H₂O)₂].", "ωB97M-V": -0.87, "PBE0-D3(BJ)": -0.93, "r²SCAN-D4": -1.15, "LC-ωPBE-D3(BJ)": -0.81}, {"member": "n = 2", "note": "[WOF₂(OH)(H₂O)₂] + H⁺ + e⁻ ⇌ [WF₂(OH)₂(H₂O)₂].", "ωB97M-V": -0.72, "PBE0-D3(BJ)": -0.78, "r²SCAN-D4": -1.0, "LC-ωPBE-D3(BJ)": -0.66}, {"member": "n = 3", "note": "[WOF₃(H₂O)₂] + H⁺ + e⁻ ⇌ [WF₃(OH)(H₂O)₂].", "ωB97M-V": -0.75, "PBE0-D3(BJ)": -0.81, "r²SCAN-D4": -1.03, "LC-ωPBE-D3(BJ)": -0.69}, {"member": "n = 4", "note": "[WF₄(OH)(H₂O)] + H⁺ + e⁻ ⇌ [WF₄(H₂O)₂].", "ωB97M-V": -0.24, "PBE0-D3(BJ)": -0.34, "r²SCAN-D4": -0.61, "LC-ωPBE-D3(BJ)": -0.2}], "agreement": {"margin": 0.05, "all methods": {"on_each_member's_sign": {"agree": 4, "disagree": 0}, "on_each_pair's_order": {"agree": 5, "disagree": 0, "too_close_to_tell": 1}}, "PBE0-D3(BJ) against ωB97M-V": {"on_each_member's_sign": {"agree": 4, "disagree": 0}, "on_each_pair's_order": {"agree": 5, "disagree": 0, "too_close_to_tell": 1}, "mean_difference": -0.07, "mean_absolute_difference_as_percent_of_the_mean_size": 10.9, "mean_absolute_difference_in_changes_between_members_as_percent_of_their_mean_size": 6.2}, "r²SCAN-D4 against ωB97M-V": {"on_each_member's_sign": {"agree": 4, "disagree": 0}, "on_each_pair's_order": {"agree": 5, "disagree": 0, "too_close_to_tell": 1}, "mean_difference": -0.302, "mean_absolute_difference_as_percent_of_the_mean_size": 46.9, "mean_absolute_difference_in_changes_between_members_as_percent_of_their_mean_size": 14.1}, "LC-ωPBE-D3(BJ) against ωB97M-V": {"on_each_member's_sign": {"agree": 4, "disagree": 0}, "on_each_pair's_order": {"agree": 5, "disagree": 0, "too_close_to_tell": 1}, "mean_difference": 0.055, "mean_absolute_difference_as_percent_of_the_mean_size": 8.5, "mean_absolute_difference_in_changes_between_members_as_percent_of_their_mean_size": 3.1}}}]}